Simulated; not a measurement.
{"formula": "YCo2B2", "space_group": "P-1", "property": "relaxed structure and formation energy", "method": {"name": "r²SCAN", "program": "dft", "known_error": "On magnetic metals in our tests, it missed measured formation enthalpies by 0.08 eV per atom and volumes by 2% on average. Its competing phases and elements may have used any of our builds. Put on one zero, their energies agreed within 0.13 meV per atom in nine of ten, but about one magnetic run in fifty ended in another state."}, "notes": ["A learned potential took the relaxation's first steps, and DFT finished it. No distortion of lower symmetry was looked for, except any that an order of spins or orbitals brings, so the crystal may be unstable against one.", "The hull is built from a list of measured and predicted phases of these elements, in the same method. Most of those were relaxed by a learned potential and then loosely by DFT, which in a few left the potential's cell as it was.", "In our tests the cohesive energies of 22 transition metals missed by 0.4 eV per atom on average, and a compound carries its elements' errors in proportion.", "The states at the Fermi level are averaged over about 0.1 eV.", "A label such as Y1 counts that element's sites, in the structure's order.", "The formation energy is relative to hcp Y (ferromagnetic in r²SCAN, unlike the real metal; the moments lower that metal by about 40 meV per Y atom), ferromagnetic fcc Co (lower in r²SCAN than its usual form) and α-rhombohedral B.", "r²SCAN puts the magnetic metals Cr, Fe and Co too low in energy beside many of their compounds, so one that has been made can seem unstable, most of all where that element is among its competing phases. In our tests, the formation energies of CoSb, Co₂P, Zr₂Co, HfCo₂, FeGe, FeSi and Cr₃Si lay about 0.1 to 0.2 eV per atom above measured ones, but those of Pt's alloys with Cr or Fe (CrPt₃, FePt, FePt₃ and Fe₃Pt) lay about as far below.", "r²SCAN can give a metal moments that are too large, or that the real one lacks, and can choose the wrong order."], "values": {"formation_energy_eV_per_atom": -0.481, "energy_above_hull_meV_per_atom": 45, "cohesive_energy_eV_per_atom": 5.67, "band_gap_eV": 0.0, "states_at_fermi_level_per_eV_per_atom": 0.4, "unenhanced_sommerfeld_coefficient_mJ_per_K2_per_mol_of_atoms": 0.95, "density_g_per_cm3": 6.39, "volume_Å3_per_atom": 11.87, "magnetic_order": "antiferromagnetic", "kind_of_order_is_decided_in_this_method": true, "net_moment_μB_per_formula_unit": 0.0, "dimensions_of_bonding": 3, "is_polar": false, "nearest_neighbours_Å": {"B–B": 1.73, "Co–B": 1.91, "Y–B": 2.73}, "neighbours": {"Y1": "10 B at 2.76 to 3.42 Å, 10 Co at 2.94 to 3.46 Å and 4 Y at 3.45 to 3.67 Å", "Y2": "8 B at 2.73 to 3.31 Å, 10 Co at 2.74 to 3.47 Å and 3 Y (1 at 3.47, 1 at 3.52 and 1 at 3.54 Å) [2 more B at 3.63 to 3.70 Å]", "Co1 and Co4": "4 B at 1.91 to 2.08 Å, 3 Co at 2.46 to 2.59 Å and 4 Y at 2.86 to 3.17 Å [CoB₄ tetrahedron, angles 100 to 127°]", "Co2": "4 B at 1.99 to 2.07 Å, 2 Co at 2.47 and 2.59 Å and 4 Y at 2.75 to 3.09 Å [2 more Co at 3.00 to 3.03 Å]", "Co3": "4 B (2 at 2.00, 1 at 2.02 and 1 at 2.04 Å), 2 Co at 2.46 and 2.57 Å and 5 Y at 2.74 to 3.32 Å [2 more Co at 3.00 to 3.03 Å]", "B1 and B4": "1 B at 1.73 to 1.81 Å, 4 Co at 1.98 to 2.08 Å and 3 Y at 2.74 to 2.92 Å", "B2": "4 Co at 1.93 to 2.03 Å and 4 Y at 2.73 to 3.12 Å", "B3": "4 Co at 1.91 to 2.00 Å and 3 Y (1 at 2.79, 1 at 2.80 and 1 at 2.88 Å)"}, "lowest_mixture_of_other_formulas": [{"formula": "Y2Co5B4", "space_group": "Fmmm", "share_of_atoms": 0.846, "formation_energy_eV_per_atom": -0.454, "structure_is_from": "Alexandria"}, {"formula": "Y2B5", "space_group": "P2_1/c", "share_of_atoms": 0.108, "formation_energy_eV_per_atom": -0.668, "structure_is_by_analogy": true}, {"formula": "YCoB", "space_group": "P4/nmm", "share_of_atoms": 0.046, "formation_energy_eV_per_atom": -0.463, "structure_is_from": "Alexandria"}], "energy_above_that_mixture_meV_per_atom": -3}, "measured": ["Measured on YCo2B2 (I4/mmm): volume 11.84 Å³/atom (diffraction)."], "structure": {"cell": {"a": 5.586, "b": 6.426, "c": 6.634, "alpha": 85.93, "beta": 88.15, "gamma": 89.11}, "sites": [["Y", "2i", 0.1149, 0.4869, 0.2564], ["Y", "2i", 0.362, 0.9797, 0.2447], ["Co", "2i", 0.1061, 0.889, 0.8801], ["Co", "2i", 0.2038, 0.1712, 0.6202], ["Co", "2i", 0.353, 0.7147, 0.6276], ["Co", "2i", 0.3939, 0.3948, 0.8802], ["B", "2i", 0.0587, 0.886, 0.5704], ["B", "2i", 0.1487, 0.1854, 0.9224], ["B", "2i", 0.3614, 0.6923, 0.93], ["B", "2i", 0.4275, 0.4093, 0.5815]], "relaxed_in": "r²SCAN", "before_relaxation": {"source": "a guess, made by putting other elements into another crystal's structure, and relaxing or resizing it with learned potentials", "space_group": "P-1", "cell": {"a": 5.579, "b": 6.417, "c": 6.64, "alpha": 86.33, "beta": 89.02, "gamma": 89.52}, "sites": [["Y", "2i", 0.1178, 0.4828, 0.2553], ["Y", "2i", 0.363, 0.9777, 0.2453], ["Co", "2i", 0.1087, 0.8898, 0.8807], ["Co", "2i", 0.1928, 0.1779, 0.6235], ["Co", "2i", 0.3505, 0.7098, 0.6302], ["Co", "2i", 0.3908, 0.3948, 0.8798], ["B", "2i", 0.0614, 0.8881, 0.5723], ["B", "2i", 0.1417, 0.188, 0.9225], ["B", "2i", 0.3648, 0.6927, 0.9302], ["B", "2i", 0.4308, 0.4067, 0.5815]]}}, "notes_on_the_results": {"notes": ["The crystal lies 45 meV per atom above another structure of this formula, a measured one (COD 1511008) in space group I4/mmm. That structure has a formation energy of −0.526 eV per atom and 11.8 Å³ per atom, and is listed with 5 atoms in its primitive cell. On its own mesh of k-points, that structure's gap is zero in r²SCAN.", "The relaxed crystal is itself among the listed phases, one built by analogy with a form of NdCo₂B₂."]}, "run_times": {"relaxation_and_ground_state": ["The learned potential PET-OMat, first guess at the structure, which DFT may not use (20 atoms): 12 s on 4 vCPUs (AMD EPYC).", "r²SCAN single point, 39 runs: from 12 s (20 atoms, 144 k-points, spin-polarised, light settings) to 2.7 min (40 atoms, 192 k-points, spin-polarised) on 16 vCPUs, summing to 45 min.", "r²SCAN relaxation, 2 runs (spin-polarised): 1.9 min (40 atoms, 90 k-points, 5 steps) and 2.0 min (20 atoms, 168 k-points, 7 steps) on 16 vCPUs (Intel Xeon).", "r²SCAN single point (20 atoms, 144 k-points, spin-polarised, light settings): 5.6 min on 16 vCPUs (Intel Xeon).", "r²SCAN single point with band energies, 2 runs (40 atoms, 192 k-points, bands at 137 k-points, spin-polarised): 4.7 to 5.0 min each on 16 vCPUs (Intel Xeon).", "Together these used 17 vCPU-hours."]}}